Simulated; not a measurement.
{"formula": "CaNiGa2", "space_group": "Cmcm", "property": "surface energy and work function", "of": {"face": "(1 0 0)", "termination": "CaNiGa2, with CaNiGa2 at 2.01 Å beneath it as cut"}, "method": {"name": "r²SCAN on a slab", "program": "dft", "known_error": "In our r²SCAN tests, work functions were 0.2 eV too low on average and up to 0.7 (37 faces of 16 crystals), and five elements' mean surface energies within 21% of measurement; compounds' are untested."}, "notes": ["The slab has no spin, so any moment that Ni would take up at the face is left out.", "The surface stress is rough: in our test on one face of a metal, it went from 0.8 to 1.9 N/m with the mesh and the thickness.", "The cut breaks 22.3 Ca–Ga (3.14 to 3.32 Å), 11.2 Ni–Ga (2.47 Å), 5.6 Ca–Ni (3.09 Å) and 5.6 Ga–Ga (2.78 Å) bonds per nm², for the two new faces together.", "The slab is bare and stoichiometric. A learned potential (PET-OMat) chose its cut and starting positions, from which r²SCAN relaxed it. A reconstruction may have been missed, and no other thickness was tried."], "structure": {"cell": {"a": 4.012, "b": 10.402, "c": 6.889}, "sites": [["Ca", "4c", 0, 0.055, 0.25], ["Ni", "4c", 0, 0.7815, 0.25], ["Ga", "8f", 0, 0.3345, 0.0574]], "relaxed_in": "r²SCAN", "starting_structure": "a measured one from the Crystallography Open Database", "slab": {"atoms": 48, "thickness_A": 12.0, "surface_cell": {"a": 6.89, "b": 10.4, "gamma": 90.0}}}, "values": {"surface_energy_J_per_m2": 1.36, "work_function_eV": 4.14, "tensile_surface_stress_averaged_over_directions_N_per_m": 0.7, "outer_atoms_move_out_from_slab_middle_A": {"Ca": -0.02, "Ni": -0.14, "Ga": 0.04}}, "ground_state": {"method": "r²SCAN", "program": "dft", "energy_above_hull_meV_per_atom": 5, "magnetic_order": "none"}, "run_times": {"this_property": ["The learned potential PET-OMat, first guess at the structure, which DFT may not use (8 atoms): 10 s on 4 vCPUs (AMD EPYC).", "The learned potential PET-OMat, screening and relaxations of candidate slabs, 3 runs (at most 112 atoms): from 28 s (1 face) to 3.4 min (13 faces) on 16 vCPUs, summing to 4.7 min.", "r²SCAN relaxation in a fixed cell, 3 runs (cell with vacuum): from 27 s (16 atoms, 81 k-points, 5 steps) to 1.9 min (48 atoms, 24 k-points, 7 steps) on 16 vCPUs (AMD EPYC), summing to 2.9 min.", "r²SCAN single point, 6 runs: from 16 s (8 atoms, 1,960 k-points) to 73 s (48 atoms, 48 k-points, cell with vacuum) on 16 vCPUs (AMD EPYC), summing to 4.0 min.", "Together these used 3.1 vCPU-hours.", "These runs were for 3 cuts of its faces together."]}}